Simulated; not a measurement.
{"formula": "SrCa2O3", "space_group": "P-3m1", "property": "band gap", "method": {"name": "HSE06, without phonons or spin–orbit coupling, but for the values that name the coupling", "program": "dft", "known_error": "In our tests on four oxides of alkali or alkaline-earth metals to which it gave over 4 eV, HSE06 was 1.0 to 1.7 eV narrower than the measured band gap."}, "notes": ["In hindsight, the tests on four oxides probably overstate HSE06's error by about a fifth, since for Li₂O and CaO they set its indirect gap against a measured one that is probably direct. With its direct gaps for those two, HSE06 is about 0.8 to 1.35 eV too narrow."], "values": {"band_gap_eV": 5.0, "gap_type": "indirect", "valence_top_at": "Γ", "conduction_bottom_at": "M", "least_direct_gap_eV": 5.31, "least_direct_gap_at": "M", "band_gap_with_spin_orbit_eV": 4.99}, "structure": {"cell": {"a": 3.474, "c": 8.535}, "sites": [["Sr", "1a", 0, 0, 0], ["Ca", "2d", "1/3", "2/3", 0.3401], ["O", "1b", 0, 0, 0.5], ["O", "2d", "1/3", "2/3", 0.8198]], "relaxed_in": "r²SCAN", "starting_structure": "a calculated one from the Open Quantum Materials Database"}, "ground_state": {"method": "r²SCAN", "program": "dft", "energy_above_hull_meV_per_atom": 25, "band_gap_eV": 3.95, "magnetic_order": "none"}, "notes_on_the_results": {"notes": ["The gap with spin–orbit coupling is HSE06's, less the 0.01 eV that the coupling takes from the gap in r²SCAN on this structure."]}, "run_times": {"this_property": ["HSE06 single point with band energies (6 atoms, 81 k-points, bands at 1 k-point): 13 s on 16 vCPUs (Intel Xeon).", "r²SCAN+SOC single point with band energies (6 atoms, 144 k-points, with a search for the band edges): 20 s on 16 vCPUs (Intel Xeon).", "Together these used 8.8 vCPU-minutes.", "Of these, the runs added for a study of the band edges with spin–orbit coupling used 5.3 vCPU-minutes."]}}